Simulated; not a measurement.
{"series": "Core levels of the products of the adsorption of WF6 on AlN(10-10)", "what_changes": "how the surface is ended", "about": "These values are gathered from the members' own records, and the series may have further members that aren't given here. A pair of members is compared in the methods that have both. The methods disagree on it if two put it in opposite orders, each by more than any stated margin, and it's otherwise too close to tell if one is within that margin. Signs are counted likewise. A percentage is null where the mean size is within the margin. Agreement between methods doesn't show that they're right.", "quantities": [{"quantity": "W 4f7/2 binding energy from the clean face's vacuum level, in eV", "methods_and_checks": ["Plane-wave PAW DFT in VASP 6.6.1, as the difference of total energies with and without a core hole, corrected on a surface for the hole's periodic images. Each functional takes the same structure, which r²SCAN+rVV10 in our DFT code relaxed, mostly from a learned potential's proposal. Each element's binding energies are tied to one measured line, so the functionals' agreement on their size shows little, and it's their changes between members that test them. The runs have a frozen core, and on our test molecules r²SCAN's 2p shifts of Al, Si, P and S were on average 6 to 7% larger than all-electron PySCF's, by up to 0.6 eV, and some metals' were off by as large a share or more. A small shift whose initial- and final-state parts nearly cancel can be off by a larger one. A member with unlike atoms of an element gives the sort that its note names. Unless the quantity names an element, that atom can be of another element from one member to the next, as the one that binds comes first. Outside metals each face has its own zero, its vacuum level, so a change of binding energy between faces includes that of their potentials, and spectra wouldn't show it as it stands. Members can differ in their site and coverage, and their own records have the known errors."], "members": [{"member": "bare AlN(10-10)", "note": "4f7/2 of W in F4W, bonded to 4 F, and to 2 N of the surface; its own record has a doubt; its sort is unchecked against measurements. Its energy was slow to settle, probably as electrons drifted into a level that the hole pulls down, so every functional's value may include some or all of that transfer.", "r²SCAN": 40.08, "HSE06": 40.33, "PBEsol": 39.71}, {"member": "AlN(10-10), with one NH₂ on each top Al and one H on each top N", "note": "4f7/2 of W in F5W, bonded to 5 F, and to 2 N of the surface; its own record has a doubt; its sort is unchecked against measurements. Its energy was slow to settle, probably as electrons drifted into a level that the hole pulls down, so every functional's value may include some or all of that transfer. Its values, but for PBEsol's, are from a second start, which stops sooner, with less transfer of electrons, and where a transfer is real the first may be the better.", "HSE06": 41.42, "PBEsol": 40.25}, {"member": "AlN(10-10), with one OH on each top Al and one H on each top N", "note": "4f7/2 of W in F6W, bonded to 6 F, and to O of the surface; its own record has a doubt; its sort is unchecked against measurements. Its energy was slow to settle, probably as electrons drifted into a level that the hole pulls down, so every functional's value may include some or all of that transfer.", "r²SCAN": 42.18, "HSE06": 42.65, "PBEsol": 41.59}]}, {"quantity": "shift from free WF6's W bonded to 6 F, in eV", "methods_and_checks": ["Plane-wave PAW DFT in VASP 6.6.1, as the difference of total energies with and without a core hole, corrected on a surface for the hole's periodic images. Each functional takes the same structure, which r²SCAN+rVV10 in our DFT code relaxed, mostly from a learned potential's proposal. Each element's binding energies are tied to one measured line, so the functionals' agreement on their size shows little, and it's their changes between members that test them. The runs have a frozen core, and on our test molecules r²SCAN's 2p shifts of Al, Si, P and S were on average 6 to 7% larger than all-electron PySCF's, by up to 0.6 eV, and some metals' were off by as large a share or more. A small shift whose initial- and final-state parts nearly cancel can be off by a larger one. A member with unlike atoms of an element gives the sort that its note names. Unless the quantity names an element, that atom can be of another element from one member to the next, as the one that binds comes first. Outside metals each face has its own zero, its vacuum level, so a change of binding energy between faces includes that of their potentials, and spectra wouldn't show it as it stands. Members can differ in their site and coverage, and their own records have the known errors."], "members": [{"member": "bare AlN(10-10)", "note": "4f7/2 of W in F4W, bonded to 4 F, and to 2 N of the surface; counted from free WF6's W bonded to 6 F; its own record has a doubt; its sort is unchecked against measurements. Its energy was slow to settle, probably as electrons drifted into a level that the hole pulls down, so every functional's value may include some or all of that transfer.", "r²SCAN": -5.79, "HSE06": -6.11, "PBEsol": -5.47}, {"member": "AlN(10-10), with one NH₂ on each top Al and one H on each top N", "note": "4f7/2 of W in F5W, bonded to 5 F, and to 2 N of the surface; counted from free WF6's W bonded to 6 F; its own record has a doubt; its sort is unchecked against measurements. Its energy was slow to settle, probably as electrons drifted into a level that the hole pulls down, so every functional's value may include some or all of that transfer. Its values, but for PBEsol's, are from a second start, which stops sooner, with less transfer of electrons, and where a transfer is real the first may be the better.", "HSE06": -5.03, "PBEsol": -4.93}, {"member": "AlN(10-10), with one OH on each top Al and one H on each top N", "note": "4f7/2 of W in F6W, bonded to 6 F, and to O of the surface; counted from free WF6's W bonded to 6 F; its own record has a doubt; its sort is unchecked against measurements. Its energy was slow to settle, probably as electrons drifted into a level that the hole pulls down, so every functional's value may include some or all of that transfer.", "r²SCAN": -3.69, "HSE06": -3.79, "PBEsol": -3.59}]}, {"quantity": "F 1s binding energy from the clean face's vacuum level, in eV", "methods_and_checks": ["Plane-wave PAW DFT in VASP 6.6.1, as the difference of total energies with and without a core hole, corrected on a surface for the hole's periodic images. Each functional takes the same structure, which r²SCAN+rVV10 in our DFT code relaxed, mostly from a learned potential's proposal. Each element's binding energies are tied to one measured line, so the functionals' agreement on their size shows little, and it's their changes between members that test them. The runs have a frozen core, and on our test molecules r²SCAN's 2p shifts of Al, Si, P and S were on average 6 to 7% larger than all-electron PySCF's, by up to 0.6 eV, and some metals' were off by as large a share or more. A small shift whose initial- and final-state parts nearly cancel can be off by a larger one. A member with unlike atoms of an element gives the sort that its note names. Unless the quantity names an element, that atom can be of another element from one member to the next, as the one that binds comes first. Outside metals each face has its own zero, its vacuum level, so a change of binding energy between faces includes that of their potentials, and spectra wouldn't show it as it stands. Members can differ in their site and coverage, and their own records have the known errors."], "members": [{"member": "bare AlN(10-10)", "note": "1s of F in F4W, bonded to W, and to Al of the surface; its sort is unchecked against measurements", "r²SCAN": 690.64, "HSE06": 690.5, "PBEsol": 690.62}, {"member": "AlN(10-10), with one NH₂ on each top Al and one H on each top N", "note": "1s of F, bonded to Al of the surface; its sort is unchecked against measurements", "r²SCAN": 689.06, "HSE06": 688.95, "PBEsol": 688.96}, {"member": "AlN(10-10), with one OH on each top Al and one H on each top N", "note": "1s of F in F6W, bonded to W, and to Al of the surface; its sort is unchecked against measurements", "r²SCAN": 690.54, "HSE06": 690.47, "PBEsol": 690.43}], "agreement": {"margin": 0.1, "all methods": {"on_each_member's_sign": {"agree": 3, "disagree": 0}, "on_each_pair's_order": {"agree": 2, "disagree": 0, "too_close_to_tell": 1}}, "HSE06 against r²SCAN": {"on_each_member's_sign": {"agree": 3, "disagree": 0}, "on_each_pair's_order": {"agree": 2, "disagree": 0, "too_close_to_tell": 1}, "mean_difference": -0.107, "mean_absolute_difference_as_percent_of_the_mean_size": 0.0, "mean_absolute_difference_in_changes_between_members_as_percent_of_their_mean_size": 4.4}, "PBEsol against r²SCAN": {"on_each_member's_sign": {"agree": 3, "disagree": 0}, "on_each_pair's_order": {"agree": 2, "disagree": 0, "too_close_to_tell": 1}, "mean_difference": -0.0767, "mean_absolute_difference_as_percent_of_the_mean_size": 0.0, "mean_absolute_difference_in_changes_between_members_as_percent_of_their_mean_size": 5.7}}}, {"quantity": "shift from free WF6's F bonded to W, in eV", "methods_and_checks": ["Plane-wave PAW DFT in VASP 6.6.1, as the difference of total energies with and without a core hole, corrected on a surface for the hole's periodic images. Each functional takes the same structure, which r²SCAN+rVV10 in our DFT code relaxed, mostly from a learned potential's proposal. Each element's binding energies are tied to one measured line, so the functionals' agreement on their size shows little, and it's their changes between members that test them. The runs have a frozen core, and on our test molecules r²SCAN's 2p shifts of Al, Si, P and S were on average 6 to 7% larger than all-electron PySCF's, by up to 0.6 eV, and some metals' were off by as large a share or more. A small shift whose initial- and final-state parts nearly cancel can be off by a larger one. A member with unlike atoms of an element gives the sort that its note names. Unless the quantity names an element, that atom can be of another element from one member to the next, as the one that binds comes first. Outside metals each face has its own zero, its vacuum level, so a change of binding energy between faces includes that of their potentials, and spectra wouldn't show it as it stands. Members can differ in their site and coverage, and their own records have the known errors."], "members": [{"member": "bare AlN(10-10)", "note": "1s of F in F4W, bonded to W, and to Al of the surface; counted from free WF6's F bonded to W; its sort is unchecked against measurements", "r²SCAN": -2.76, "HSE06": -2.95, "PBEsol": -2.72}, {"member": "AlN(10-10), with one NH₂ on each top Al and one H on each top N", "note": "1s of F, bonded to Al of the surface; counted from free WF6's F bonded to W; its sort is unchecked against measurements", "r²SCAN": -4.34, "HSE06": -4.51, "PBEsol": -4.38}, {"member": "AlN(10-10), with one OH on each top Al and one H on each top N", "note": "1s of F in F6W, bonded to W, and to Al of the surface; counted from free WF6's F bonded to W; its sort is unchecked against measurements", "r²SCAN": -2.85, "HSE06": -2.98, "PBEsol": -2.91}], "agreement": {"margin": 0.1, "all methods": {"on_each_member's_sign": {"agree": 3, "disagree": 0}, "on_each_pair's_order": {"agree": 2, "disagree": 0, "too_close_to_tell": 1}}, "HSE06 against r²SCAN": {"on_each_member's_sign": {"agree": 3, "disagree": 0}, "on_each_pair's_order": {"agree": 2, "disagree": 0, "too_close_to_tell": 1}, "mean_difference": -0.163, "mean_absolute_difference_as_percent_of_the_mean_size": 4.9, "mean_absolute_difference_in_changes_between_members_as_percent_of_their_mean_size": 3.8}, "PBEsol against r²SCAN": {"on_each_member's_sign": {"agree": 3, "disagree": 0}, "on_each_pair's_order": {"agree": 2, "disagree": 0, "too_close_to_tell": 1}, "mean_difference": -0.02, "mean_absolute_difference_as_percent_of_the_mean_size": 1.4, "mean_absolute_difference_in_changes_between_members_as_percent_of_their_mean_size": 6.3}}}, {"quantity": "shift from the substrate's own line, of a surface atom that the species has changed, in eV", "methods_and_checks": ["Plane-wave PAW DFT in VASP 6.6.1, as the difference of total energies with and without a core hole, corrected on a surface for the hole's periodic images. Each functional takes the same structure, which r²SCAN+rVV10 in our DFT code relaxed, mostly from a learned potential's proposal. Each element's binding energies are tied to one measured line, so the functionals' agreement on their size shows little, and it's their changes between members that test them. The runs have a frozen core, and on our test molecules r²SCAN's 2p shifts of Al, Si, P and S were on average 6 to 7% larger than all-electron PySCF's, by up to 0.6 eV, and some metals' were off by as large a share or more. A small shift whose initial- and final-state parts nearly cancel can be off by a larger one. A member with unlike atoms of an element gives the sort that its note names. Unless the quantity names an element, that atom can be of another element from one member to the next, as the one that binds comes first. Outside metals each face has its own zero, its vacuum level, so a change of binding energy between faces includes that of their potentials, and spectra wouldn't show it as it stands. Members can differ in their site and coverage, and their own records have the known errors."], "members": [{"member": "bare AlN(10-10)", "note": "2p3/2 of surface Al bonded to 3 N, and to F of the species; the mean of 2 at 0.60 and 2 at 0.98 in r²SCAN; its sort is unchecked against measurements", "r²SCAN": 0.79, "HSE06": 0.82, "PBEsol": 0.75}, {"member": "AlN(10-10), with one NH₂ on each top Al and one H on each top N", "note": "2p3/2 of surface Al bonded to 3 N, and to F of the species; its sort is unchecked against measurements", "r²SCAN": 0.33, "HSE06": 0.36, "PBEsol": 0.31}, {"member": "AlN(10-10), with one OH on each top Al and one H on each top N", "note": "2p3/2 of surface Al bonded to 3 N, and to 2 F of the species; its sort is unchecked against measurements", "r²SCAN": 0.97, "HSE06": 1.0, "PBEsol": 0.88}], "agreement": {"margin": 0.1, "all methods": {"on_each_member's_sign": {"agree": 3, "disagree": 0}, "on_each_pair's_order": {"agree": 3, "disagree": 0}}, "HSE06 against r²SCAN": {"on_each_member's_sign": {"agree": 3, "disagree": 0}, "on_each_pair's_order": {"agree": 3, "disagree": 0}, "mean_difference": 0.03, "mean_absolute_difference_as_percent_of_the_mean_size": 4.3, "mean_absolute_difference_in_changes_between_members_as_percent_of_their_mean_size": 0.0}, "PBEsol against r²SCAN": {"on_each_member's_sign": {"agree": 3, "disagree": 0}, "on_each_pair's_order": {"agree": 3, "disagree": 0}, "mean_difference": -0.05, "mean_absolute_difference_as_percent_of_the_mean_size": 7.2, "mean_absolute_difference_in_changes_between_members_as_percent_of_their_mean_size": 10.9}}}]}